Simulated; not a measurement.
{"formula": "PrAlGe", "space_group": "I4_1md", "property": "surface energy and work function", "of": {"face": "(0 0 1)", "terminations": ["Al, with Pr at 1.24 Å beneath it as cut", "Ge, with Pr at 1.21 Å beneath it as cut"]}, "method": {"name": "r²SCAN on a slab", "program": "our DFT code", "known_error": "In our r²SCAN tests, work functions were 0.2 eV too low on average and up to 0.7 (37 faces of 16 crystals), and five elements' mean surface energies within 21% of measurement; compounds' are untested."}, "notes": ["The surface stress is rough: in our test on one face of a metal, it went from 0.8 to 1.9 N/m with the mesh and the thickness.", "The cut breaks 10.8 Al–Ge (2.48 Å), 10.8 Pr–Al (3.25 Å) and 10.8 Pr–Ge (3.27 Å) bonds per nm², for the two new faces together.", "The slab's two sides differ, so its energy and stress are their means, and any pair of numbers is in the order of the terminations.", "The slab is bare and stoichiometric. A learned potential (PET-OMat) chose its cut and starting positions, from which r²SCAN relaxed it, with its middle held. A reconstruction may have been missed, and no other thickness was tried.", "The remaining notes are on the crystal's structure and ground state.", "Pr is calculated as trivalent, with its 4f electrons held in the core, so their moment and levels are left out. Its PAW file is pslibrary's, regenerated with an added f projector that was set by agreement with VASP."], "values": {"mean_surface_energy_J_per_m2": 1.4, "work_function_eV": [4.47, 4.78], "mean_tensile_surface_stress_averaged_over_directions_N_per_m": 2.1, "outer_atoms_move_out_from_slab_middle_A": [{"Al": 0.17}, {"Ge": 0.06}]}, "structure": {"cell": {"a": 4.301, "c": 14.702}, "sites": [["Pr", "4a", 0, 0, 0], ["Al", "4a", 0, 0, 0.416], ["Ge", "4a", 0, 0, 0.5825]], "relaxed_in": "r²SCAN", "starting_structure": "a measured one from the Crystallography Open Database", "slab": {"atoms": 12, "thickness_A": 14.7, "surface_cell": {"a": 4.3, "b": 4.3, "gamma": 90.0}}}, "ground_state": {"method": "r²SCAN", "program": "our DFT code", "energy_above_hull_meV_per_atom": 0, "magnetic_order_without_4f_moments": "none"}, "notes_on_the_results": {"notes": ["Another cut of this face gives 1.36 J/m², as the mean of its two sides.", "Another cut of this face gives 1.39 J/m², as the mean of its two sides."]}, "run_times": {"this_property": ["The learned potential PET-OMat, first guess at the structure, which DFT may not use (6 atoms): 8 s on 4 vCPUs (AMD EPYC).", "The learned potential PET-OMat, screening and relaxations of candidate slabs, 3 runs (at most 112 atoms): from 30 s (1 face) to 2.8 min (12 faces) on 16 vCPUs (AMD EPYC), summing to 4.1 min.", "Our DFT code, r²SCAN relaxation in a fixed cell, 5 runs (cell with vacuum): from 17 s (12 atoms, 81 k-points, 5 steps) to 59 s (24 atoms, 45 k-points, 5 steps) on 16 vCPUs (AMD EPYC), summing to 3.6 min.", "Our DFT code, r²SCAN single point, 6 runs: from 15 s (12 atoms, 169 k-points, cell with vacuum) to 67 s (24 atoms, 91 k-points, cell with vacuum) on 16 vCPUs (AMD EPYC), summing to 4.3 min.", "Our DFT code, r²SCAN single point, 3 runs (6 atoms): from 47 s (1,521 k-points) to 2.0 min (1,512 k-points) on 4 vCPUs, summing to 4.3 min.", "Together these used 3.5 vCPU-hours.", "These runs were for 5 cuts of its faces together."]}}